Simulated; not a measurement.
{"formula": "Ag2VO2(AsO4)", "space_group": "P-1", "property": "point defect", "of": {"defect": "Gd on Ag's site", "site": ["Ag", "2i", 0.1098, 0.3851, 0.2106]}, "method": {"name": "HSE06 supercell at one k-point, with the atoms held where r²SCAN left them after a search in PBEsol, and corrected for its size, with the 4f electrons of Gd held in the core, as many as Gd³⁺ has", "program": "VASP 6.6.1, with our DFT code for the band gap and the permittivities, and pydefect 0.10.1 for the correction", "known_error": "This sort of defect wasn't checked systematically, but donors' levels deeper than 0.1 eV were 0.3 eV from measured ones on average, and anion vacancies' 0.5 eV; any level at which the 4f shell of Gd gains or loses an electron is missing, and so is any charge that needs one."}, "notes": ["Charges from +2 to 0 were calculated, in a supercell of 100 atoms whose images lie 9.8 Å apart. There, at one mean-value k-point, away from Γ, VASP relaxed eleven defect structures with PBEsol, and then, with r²SCAN, the best at each charge that the defect held. A relaxation stops, often at its first step in the second functional, once it is predicted to gain under 4 meV more in the first or 8 meV in the second, and that gain is counted. One that runs out of steps may have up to 50 meV left. The size correction (after Kumagai and Oba) uses a static permittivity of 9 to 27 by axis. Of two sites it is on the one that is lowest at a charge of +2, by 0.27 eV in PBEsol. Its other charges were started only there, and on another site its levels may differ.", "The 4f electrons of Gd are held in the core, so any band edge, level or trapping that they would bring is left out.", "Only the nearest neighbours are listed, so longer bonds may be left out.", "In such a compound of V, HSE06's gap may be too wide as well as too narrow, and the levels' depths err with it.", "The remaining notes are on the crystal's structure and ground state.", "r²SCAN puts Cu's and Ag's filled d levels too high, so such a compound's gap is typically 0.8 to 1.5 eV too narrow, and can close."], "caution": "Some of these results are doubtful; see the notes after them.", "values": {"host_band_gap_eV": 2.91, "stable_charges": [2, 1, 0], "further_charges_may_be_stable": true, "transition_levels": [{"charges": "+2/+1", "above_valence_band_eV": 1.31, "below_conduction_band_eV": 1.6}, {"charges": "+1/0", "above_valence_band_eV": null, "below_conduction_band_eV": null}]}, "structure": {"cell": {"a": 6.424, "b": 6.376, "c": 7.098, "alpha": 92.69, "beta": 115.85, "gamma": 89.47}, "sites": [["Ag", "2i", 0.1098, 0.3851, 0.2106], ["Ag", "2i", 0.3136, 0.5956, 0.6514], ["V", "2i", 0.1196, 0.08, 0.7296], ["As", "2i", 0.3461, 0.8504, 0.1906], ["O", "2i", 0.0022, 0.7952, 0.4999], ["O", "2i", 0.1653, 0.9966, 0.2579], ["O", "2i", 0.2103, 0.2685, 0.9083], ["O", "2i", 0.2259, 0.8114, 0.926], ["O", "2i", 0.3963, 0.6191, 0.3075], ["O", "2i", 0.4075, 0.0053, 0.7201]], "relaxed_in": "r²SCAN", "starting_structure": "a calculated one from the Materials Project"}, "ground_state": {"method": "r²SCAN", "program": "our DFT code", "energy_above_hull_meV_per_atom": 1, "magnetic_order": "none"}, "notes_on_the_results": {"notes": ["VASP then ran HSE06 on two of the defect's structures and on the perfect cell, with the atoms held. Those are the states that were stable in r²SCAN or might become so, and the hybrid hasn't tested any other charge. The valence-band top is the perfect cell's highest level, moved by r²SCAN's step from its k-point to the true top, and the gap of 2.9 eV is HSE06's by our DFT code.", "As the Fermi level rises through the gap, the defect's charge goes from +2 to +1, then 0. (+2/+1) lies 1.31 eV above the valence-band top and 1.60 eV below the conduction-band bottom. (+1/0) isn't settled: at a charge of 0, a further electron may well be held like the one before it, but this method can't show by how much. It isn't known whether the defect can turn negative.", "Counting from the valence-band top, the study from r²SCAN's energies, in the same gap, has (+2/+1) at 1.90 eV; (+1/0) not settled. That study's energy at a charge of +1 isn't plain r²SCAN's, whose self-interaction tends to spread a carrier. The trapped electron's energy is taken from its orbital, as calculated in the same structure without that carrier.", "At a charge of +2, it has 7 O at 2.28 to 2.40 Å, where Ag had 4 O at 2.22 to 2.57 Å, and lies 0.5 Å off the site, and one Ag atom has moved 1.3 Å away from the defect's site. At a charge of +1, with one unpaired electron and 84% of the atoms' spin on one V, it has 7 O at 2.28 to 2.45 Å, where Ag had 4 O at 2.22 to 2.57 Å, and lies 0.5 Å off the site, and one Ag atom has moved 1.4 Å away from the defect's site.", "At a charge of +1, HSE06 leaves a force of 1.6 eV/Å, net of any in the perfect cell, on an atom, so that state might gain up to some tenths of an eV by relaxing. With self-interaction taken out, the study in r²SCAN traps an electron 1.01 eV from the conduction-band bottom, at a charge of +1. Methods can differ by half an eV or more on such a carrier, even on one structure.", "The remaining notes are on the crystal's structure and ground state.", "The crystal's relaxation moved far from the starting structure."]}, "run_times": {"this_property": ["Our DFT code, r²SCAN single point (20 atoms, 36 k-points): 11 s on 4 vCPUs (AMD EPYC).", "Our DFT code, HSE06 single point with band energies (20 atoms, 36 k-points, bands at 8 k-points): 3.4 min on 16 vCPUs (AMD EPYC).", "Our DFT code, r²SCAN single point with band energies (20 atoms, 72 k-points, bands at 4 k-points): 10 s on 16 vCPUs (AMD EPYC).", "Our DFT code, r²SCAN DFPT Γ-point phonons, permittivity and Born charges with their ground state (20 atoms, 72 k-points, further k-points of its own for the field's response): 2.2 min on 16 vCPUs (AMD EPYC).", "Our DFT code, r²SCAN DFPT Γ-point phonons with their ground state (20 atoms, 240 k-points): 4.2 min on 16 vCPUs (AMD EPYC).", "pydefect, finite-size charge corrections, 17 runs: 2 to 7 s each on 4 vCPUs (AMD EPYC), summing to 60 s.", "Its runs, timed or not, include those on the perfect crystal, and the semilocal search for the defect's structures."]}}